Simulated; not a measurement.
{"formula": "BaNd2BeO5", "space_group": "P2_1/c", "property": "refractive index and optical absorption", "method": {"name": "r²SCAN by independent particles, moved to HSE06's gap, without excitons, local fields, phonons or spin–orbit coupling", "program": "our DFT code"}, "notes": ["The 4f electrons of Nd are held in the core, so every transition from or to them is missing, and the real crystal can absorb light below these onsets.", "The remaining notes are on the crystal's structure and ground state.", "Nd is calculated as trivalent, with its 4f electrons held in the core, so their moment and levels are left out. Its PAW file is pslibrary's, regenerated with an added f projector that was set by agreement with VASP.", "The gap in r²SCAN is usually too narrow, but the 4f levels that are left out, above all Pr's and Tb's, can really lie inside a wide gap, and make the real one narrower still."], "structure": {"cell": {"a": 7.436, "b": 6.694, "c": 9.748, "beta": 90.74}, "sites": [["Ba", "4e", 0.0208, 0.0823, 0.3269], ["Nd", "4e", 0.2559, 0.5937, 0.4773], ["Nd", "4e", 0.478, 0.0834, 0.3243], ["Be", "4e", 0.2605, 0.1921, 0.5968], ["O", "4e", 0.0695, 0.1924, 0.062], ["O", "4e", 0.2784, 0.5196, 0.0101], ["O", "4e", 0.279, 0.1303, 0.7687], ["O", "4e", 0.2839, 0.6665, 0.7178], ["O", "4e", 0.4404, 0.1809, 0.0652]], "relaxed_in": "r²SCAN", "starting_structure": "a measured one from the Crystallography Open Database"}, "values": {"refractive_index_at_long_wavelengths": 2.02, "electronic_permittivity": 4.07, "refractive_index_at_589_nm": 2.05, "refractive_index_at_589_nm_by_polarisation": {"along b": 2.03, "at 11° from c": 2.05, "at 12° from a": 2.07}, "birefringence_at_long_wavelengths": 0.034, "birefringence_at_589_nm": 0.036, "abbe_number": 44, "onset_of_direct_absorption_at_1_per_μm_eV": 5.85, "onset_above_band_gap_eV": 0.43, "onset_of_direct_absorption_at_10_per_μm_eV": 6.25, "direct_absorption_at_589_nm_per_μm": 0, "efficiency_of_an_ideal_solar_cell_0.5_μm_thick_by_direct_absorption_percent": 0.0}, "ground_state": {"method": "r²SCAN", "program": "our DFT code", "energy_above_hull_meV_per_atom": 0, "magnetic_order_without_4f_moments": "none"}, "notes_on_the_results": {"notes": ["Every transition is moved up by 0.96 eV, which makes the least direct gap 5.41 eV, as in HSE06. That is also its band gap.", "The transition across r²SCAN's least direct gap, at Γ, is forbidden or nearly so: its Kane energy 2|p|²/m is under 0.01 eV. The first transition at that point whose mean Kane energy is 1 eV or more lies 1.27 eV higher.", "Direct absorption that is under 1 per μm, but can still matter in a thick piece, begins at the least direct gap of 5.41 eV.", "Some polarisation reaches 1 per μm at 5.77 eV, and at 5.92 eV all of them do, a spread of 0.14 eV. The first polarisation lies at 31° from a and the last along b, 90° apart.", "Up to 12 eV, the mean ε₂, smoothed, has a peak of 7.1 at 9.7 eV.", "The onsets share the error of HSE06's gap. In our tests on crystals other than halides to which it gave 4 to 6 eV, HSE06 missed 14 measured band gaps by 0.4 eV on average, nearly always too narrow, and 28 edges of absorption by as much, either way."], "on_the_method": {"known_error": "We have no test with 4f electrons held in the core, and in our tests on 54 other crystals with direct gaps over 1.2 eV, it missed the refractive index measured below the gap by 3% on average."}}, "run_times": {"this_property": ["Our DFT code, HSE06 single point with band energies (36 atoms, 12 k-points, bands at 6 k-points): 6.5 min on 16 vCPUs (AMD EPYC).", "Our DFT code, r²SCAN single point with independent-particle optics, 2 runs (36 atoms, 36 k-points): 26 s (1 k-point for the optics, 121 empty bands) and 7.0 min (165 empty bands) on 16 vCPUs (AMD EPYC).", "Together these used 3.7 vCPU-hours."]}}